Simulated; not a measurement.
{"formula": "Mg3CuGa3Ge2", "space_group": "P-62m", "property": "Bader charges", "method": {"name": "r²SCAN, with Bader's analysis of the density", "program": "our DFT code", "known_error": "In our tests on over 100 crystals, our DFT code's and VASP's mean charges of an element differed by 0.01 e in the median, and by about 0.3 e at most, in perchlorates, where our DFT code's match a calculation with all the electrons."}, "notes": ["A Bader charge is not an oxidation state: in a salt it's usually smaller, and in an alloy it also counts how the atoms share the space.", "Our own script averages the atoms' charges, and gives any maximum of the density on a bond between two like atoms of a non-metal or metalloid to those atoms.", "Electrons between the atoms, as in an electride, count as an atom's unless the density has a maximum there."], "structure": {"cell": {"a": 6.724, "c": 3.996}, "sites": [["Mg", "3f", 0.3993, 0, 0], ["Cu", "1a", 0, 0, 0], ["Ga", "3g", 0.7598, 0, 0.5], ["Ge", "2d", "1/3", "2/3", 0.5]], "relaxed_in": "r²SCAN", "starting_structure": "a calculated one from the Alexandria database"}, "values": {"mean_charges_e": {"Mg": 1.61, "Cu": -0.99, "Ga": -0.18, "Ge": -1.64}, "mean_basin_volumes_Å3": {"Mg": 6.5, "Cu": 19.2, "Ga": 19.2, "Ge": 30.1}}, "ground_state": {"method": "r²SCAN", "program": "our DFT code", "energy_above_hull_meV_per_atom": 67, "magnetic_order": "none"}, "run_times": {"this_property": ["Our DFT code, r²SCAN single point with Bader charges (9 atoms, 832 k-points): 31 s on 4 vCPUs (AMD EPYC)."]}}